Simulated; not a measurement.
{"formula": "Ba2GaSbS5", "space_group": "Cmc2_1", "property": "band gap", "method": {"name": "HSE06, without phonons or spin–orbit coupling, but for the values that name the coupling", "program": "dft", "known_error": "In our tests on 150 semiconductors to which it gave 1 to 4 eV, HSE06 missed the measured gap by 0.3 eV on average, and was up to about 1 eV too narrow in ionic ones."}, "notes": ["HSE06's band edges were sought on its k-mesh, at points where the ground state's bands lie at or near their edges, and where its own levels pointed to a narrower gap. So a place that symmetry doesn't fix is usually taken from those bands, and is only rough.", "The change that spin–orbit coupling makes to the gap is from HSE06 made self-consistent with it.", "Coordinates of k are in the reciprocal axes of the conventional cell."], "caution": "The crystal's structure or ground state is in some doubt; see the notes after the results.", "structure": {"cell": {"a": 4.038, "b": 17.849, "c": 13.013}, "sites": [["Ba", "4a", 0, 0.1152, 0], ["Ba", "4a", 0, 0.132, 0.3577], ["Ga", "4a", 0, 0.4506, 0.2678], ["Sb", "4a", 0, 0.2016, 0.6527], ["S", "4a", 0, 0.0187, 0.6805], ["S", "4a", 0, 0.2909, 0.0156], ["S", "4a", 0, 0.3239, 0.3072], ["S", "4a", 0, 0.3381, 0.6768], ["S", "4a", 0, 0.4925, 0.9215]], "relaxed_in": "r²SCAN+rVV10", "starting_structure": "a calculated one from the Alexandria database"}, "values": {"band_gap_eV": 1.99, "gap_type": "indirect", "valence_top_at": "near k = (0.23, 1, 0)", "conduction_bottom_at": "Γ", "least_direct_gap_eV": 2.38, "least_direct_gap_at": "Γ", "band_gap_with_spin_orbit_eV": 1.97, "least_direct_gap_with_spin_orbit_eV": 2.37}, "ground_state": {"method": "r²SCAN+rVV10", "program": "dft", "energy_above_hull_meV_per_atom": 49, "band_gap_eV": 1.47, "band_gap_with_spin_orbit_eV": 1.46, "magnetic_order": "none"}, "notes_on_the_results": {"notes": ["The remaining notes are on the crystal's structure and ground state.", "The crystal lies 49 meV per atom above another structure of this formula, one from the Materials Project in space group Pnma."]}, "run_times": {"this_property": ["HSE06 single point with band energies (18 atoms, 40 k-points, bands at 3 k-points): 36 s on 32 vCPUs (AMD EPYC).", "HSE06 single point with band energies (18 atoms, 10 k-points, bands at 1 k-point): 18 s on 16 vCPUs (AMD EPYC).", "HSE06+SOC single point with band energies (18 atoms, 10 k-points, bands at 1 k-point): 50 s on 32 vCPUs (AMD EPYC).", "Together these used 51 vCPU-minutes."]}}